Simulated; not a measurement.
{"material": "amorphous Zr₀.₇Hf₀.₃O₁.₂₂N₀.₅₂ on 4H-SiC", "family": "amorphous insulators on GaN and silicon carbide", "design": {"channel": "4H-SiC", "host": "Zr", "guest": "Hf", "share": 0.3, "nitrogen": 0.3}, "what": "one periodic stack of amorphous Zr₀.₇Hf₀.₃O₁.₂₂N₀.₅₂ and 4H-SiC(0001), with two interfaces", "formula": "Hf11Zr25C120H24N22O51Si120", "method": "Quenched from the melt with the learned potential PET-MAD, and partly relaxed in r²SCAN with the channel's inner planes held. The barriers use this stack's line-up, HSE06 edges for the channel, and dielectric-dependent PBE0 edges for the vibrating glass. The channel is two mirrored halves, whose backs are capped with hydrogen and face each other across a gap.", "check_against_measurements": {"summary": "Barriers for holes were compared with 18 photoemission values from three groups, mostly of simple oxides on GaN. A change of insulator within one group's values was 0.63 eV off, against 1.03 eV for predicting no change, but among the metal oxides alone it was hardly better than predicting no change. Barriers for electrons failed the same check (1.6 eV off, no better than no change), and oxynitrides, the interface's own dipole and the other properties are unchecked.", "properties": {"barrier for holes": {"bar": "missed, with an error in a change of 0.63 eV, where 0.5 was allowed and predicting no change gives 1.03", "least_change_taken_as_resolved": "0.65 eV"}}, "failed": {"barrier for electrons": "an error in a change of 1.63 eV, against a bar of 0.50 and 1.60 for predicting no change"}}, "known_limit": "Against 12 measured cases on GaN and SiC, ten of this method's conduction edges were within about 0.8 eV, as often high as low. MgO's was about 3 eV too low, and that of an oxide of Al and Ti 1.5 eV too high. So a change in the barrier for electrons between insulators was no better than predicting none.", "caveats": ["By our own rule, a cell is partly crystallised if its cations' strongest Bragg peak is over half a perfect crystal's. Glassy ones have 0.15 to 0.4 of it, and some lie between.", "The hybrid's gaps of these glasses can miss those of real films by about 2 eV either way. Silica's is 9.9 eV against a measured 8.9 (Afanas'ev and Stesmans, 2000), and MgO's barriers on GaN are 2.3 eV for holes and 0.1 for electrons, against a measured 1.2 and 2.8 (Supardan and colleagues, 2019)."], "quench_ps": 13.8, "partly_crystallised": false, "strongest_bragg_peak_of_the_cations": 0.307, "barriers_ev": {"electrons": 0.281, "holes": 0.41}, "r2scan_gap_at_one_k_point_ev": 1.788, "largest_force_left_ev_angstrom": 0.103, "structure_from_learned_potential": {"lattice_angstrom": [[9.228, 5.328, 0.0], [-9.228, 5.328, 0.0], [0.0, 0.0, 44.121]], "sites_fractional": [["Si", 0.0006, 0.4977, 0.621], ["Si", 0.1686, 0.8324, 0.6206], ["Si", 0.0004, 0.9975, 0.6225], ["Si", 0.1669, 0.3315, 0.6232], ["Si", 0.3323, 0.6635, 0.6199], ["Si", 0.337, 0.1662, 0.6214], ["Si", 0.4994, 0.4984, 0.6209], ["Si", 0.6631, 0.8294, 0.6212], ["Si", 0.4997, 0.996, 0.6196], ["Si", 0.6669, 0.3297, 0.6198], ["Si", 0.8342, 0.6643, 0.6217], ["Si", 0.834, 0.1647, 0.6216], ["C", 0.1661, 0.6647, 0.6067], ["C", 0.3344, 0.9994, 0.6067], ["C", 0.1673, 0.1647, 0.6084], ["C", 0.3324, 0.4968, 0.607], ["C", 0.4989, 0.8301, 0.6061], ["C", 0.5013, 0.3329, 0.6067], ["C", 0.667, 0.6649, 0.6072], ["C", 0.833, 0.9967, 0.608], ["C", 0.6671, 0.1634, 0.6066], ["C", 0.8339, 0.498, 0.6071], ["C", 0.0003, 0.8322, 0.6073], ["C", 0.0009, 0.3315, 0.6074], ["Si", 0.1663, 0.6661, 0.5639], ["Si", 0.3333, 0.0001, 0.5639], ["Si", 0.1665, 0.1663, 0.5647], ["Si", 0.3328, 0.499, 0.5641], ["Si", 0.4998, 0.8326, 0.5636], ["Si", 0.5, 0.3334, 0.5639], ["Si", 0.6668, 0.6665, 0.5642], ["Si", 0.8335, 0.9994, 0.5645], ["Si", 0.667, 0.1661, 0.5638], ["Si", 0.8336, 0.4999, 0.5641], ["Si", 0.9998, 0.8335, 0.5643], ["Si", 0.0003, 0.333, 0.5644], ["C", 0.1667, 0.5, 0.5499], ["C", 0.3333, 0.8333, 0.5499], ["C", 0.1667, 1.0, 0.5499], ["C", 0.3333, 0.3333, 0.5499], ["C", 0.5, 0.6667, 0.5499], ["C", 0.5, 0.1667, 0.5499], ["C", 0.6667, 0.5, 0.5499], ["C", 0.8333, 0.8333, 0.5499], ["C", 0.6667, 1.0, 0.5499], ["C", 0.8333, 0.3333, 0.5499], ["C", 0.0, 0.6667, 0.5499], ["C", 0.0, 0.1667, 0.5499], ["Si", 0.1667, 0.5, 0.507], ["Si", 0.3333, 0.8333, 0.507], ["Si", 0.1667, 1.0, 0.507], ["Si", 0.3333, 0.3333, 0.507], ["Si", 0.5, 0.6667, 0.507], ["Si", 0.5, 0.1667, 0.507], ["Si", 0.6667, 0.5, 0.507], ["Si", 0.8333, 0.8333, 0.507], ["Si", 0.6667, 1.0, 0.507], ["Si", 0.8333, 0.3333, 0.507], ["Si", 0.0, 0.6667, 0.507], ["Si", 0.0, 0.1667, 0.507], ["C", 0.1667, 0.6667, 0.4927], ["C", 0.3333, 0.0, 0.4927], ["C", 0.1667, 0.1667, 0.4927], ["C", 0.3333, 0.5, 0.4927], ["C", 0.5, 0.8333, 0.4927], ["C", 0.5, 0.3333, 0.4927], ["C", 0.6667, 0.6667, 0.4927], ["C", 0.8333, 0.0, 0.4927], ["C", 0.6667, 0.1667, 0.4927], ["C", 0.8333, 0.5, 0.4927], ["C", 0.0, 0.8333, 0.4927], ["C", 0.0, 0.3333, 0.4927], ["Si", 0.1667, 0.6667, 0.4499], ["Si", 0.3333, 0.0, 0.4499], ["Si", 0.1667, 0.1667, 0.4499], ["Si", 0.3333, 0.5, 0.4499], ["Si", 0.5, 0.8333, 0.4499], ["Si", 0.5, 0.3333, 0.4499], ["Si", 0.6667, 0.6667, 0.4499], ["Si", 0.8333, 0.0, 0.4499], ["Si", 0.6667, 0.1667, 0.4499], ["Si", 0.8333, 0.5, 0.4499], ["Si", 0.0, 0.8333, 0.4499], ["Si", 0.0, 0.3333, 0.4499], ["C", 1.0, 0.5, 0.4358], ["C", 0.1667, 0.8333, 0.4358], ["C", 0.0, 0.0, 0.4358], ["C", 0.1667, 0.3333, 0.4358], ["C", 0.3333, 0.6667, 0.4358], ["C", 0.3333, 0.1667, 0.4358], ["C", 0.5, 0.5, 0.4358], ["C", 0.6667, 0.8333, 0.4358], ["C", 0.5, 1.0, 0.4358], ["C", 0.6667, 0.3333, 0.4358], ["C", 0.8333, 0.6667, 0.4358], ["C", 0.8333, 0.1667, 0.4358], ["Si", 1.0, 0.5, 0.3928], ["Si", 0.1667, 0.8333, 0.3928], ["Si", 0.0, 0.0, 0.3928], ["Si", 0.1667, 0.3333, 0.3928], ["Si", 0.3333, 0.6667, 0.3928], ["Si", 0.3333, 0.1667, 0.3928], ["Si", 0.5, 0.5, 0.3928], ["Si", 0.6667, 0.8333, 0.3928], ["Si", 0.5, 1.0, 0.3928], ["Si", 0.6667, 0.3333, 0.3928], ["Si", 0.8333, 0.6667, 0.3928], ["Si", 0.8333, 0.1667, 0.3928], ["C", 0.1667, 0.6667, 0.3785], ["C", 0.3333, 0.0, 0.3785], ["C", 0.1667, 0.1667, 0.3785], ["C", 0.3333, 0.5, 0.3785], ["C", 0.5, 0.8333, 0.3785], ["C", 0.5, 0.3333, 0.3785], ["C", 0.6667, 0.6667, 0.3785], ["C", 0.8333, 0.0, 0.3785], ["C", 0.6667, 0.1667, 0.3785], ["C", 0.8333, 0.5, 0.3785], ["C", 0.0, 0.8333, 0.3785], ["C", 0.0, 0.3333, 0.3785], ["H", 0.1667, 0.6667, 0.3543], ["H", 0.3333, 0.0, 0.3543], ["H", 0.1667, 0.1667, 0.3543], ["H", 0.3333, 0.5, 0.3543], ["H", 0.5, 0.8333, 0.3543], ["H", 0.5, 0.3333, 0.3543], ["H", 0.6667, 0.6667, 0.3543], ["H", 0.8333, 0.0, 0.3543], ["H", 0.6667, 0.1667, 0.3543], ["H", 0.8333, 0.5, 0.3543], ["H", 0.0, 0.8333, 0.3543], ["H", 0.0, 0.3333, 0.3543], ["Si", 0.9986, 0.5075, 0.9997], ["Si", 0.1638, 0.8393, 0.999], ["Si", 0.9977, 0.0043, 0.0011], ["Si", 0.1685, 0.3376, 0.9991], ["Si", 0.3315, 0.6716, 0.9978], ["Si", 0.3307, 0.1714, 0.9989], ["Si", 0.499, 0.5066, 0.9991], ["Si", 0.662, 0.8354, 0.9996], ["Si", 0.4949, 0.001, 0.0003], ["Si", 0.6652, 0.3395, 0.9982], ["Si", 0.8305, 0.671, 0.0009], ["Si", 0.8307, 0.1694, 0.0077], ["C", 0.1656, 0.6713, 0.0135], ["C", 0.331, 0.0048, 0.0141], ["C", 0.1649, 0.1715, 0.0143], ["C", 0.3319, 0.5044, 0.0134], ["C", 0.4972, 0.8356, 0.014], ["C", 0.4993, 0.3384, 0.0129], ["C", 0.6638, 0.6704, 0.0142], ["C", 0.8293, 0.0017, 0.0144], ["C", 0.664, 0.1706, 0.0133], ["C", 0.8314, 0.5023, 0.014], ["C", 0.9978, 0.8374, 0.0147], ["C", 1.0, 0.3379, 0.0128], ["Si", 0.1669, 0.6681, 0.0566], ["Si", 0.3323, 0.0004, 0.0568], ["Si", 0.1673, 0.1677, 0.057], ["Si", 0.3335, 0.5009, 0.0566], ["Si", 0.4986, 0.8327, 0.0568], ["Si", 0.4999, 0.3347, 0.0564], ["Si", 0.6655, 0.6667, 0.057], ["Si", 0.8324, 0.9993, 0.058], ["Si", 0.6654, 0.1674, 0.0576], ["Si", 0.833, 0.5007, 0.0569], ["Si", 0.0003, 0.834, 0.0572], ["Si", 0.0011, 0.3349, 0.0576], ["C", 0.1667, 0.5, 0.0712], ["C", 0.3333, 0.8333, 0.0712], ["C", 0.1667, 1.0, 0.0712], ["C", 0.3333, 0.3333, 0.0712], ["C", 0.5, 0.6667, 0.0712], ["C", 0.5, 0.1667, 0.0712], ["C", 0.6667, 0.5, 0.0712], ["C", 0.8333, 0.8333, 0.0712], ["C", 0.6667, 1.0, 0.0712], ["C", 0.8333, 0.3333, 0.0712], ["C", 0.0, 0.6667, 0.0712], ["C", 0.0, 0.1667, 0.0712], ["Si", 0.1667, 0.5, 0.1141], ["Si", 0.3333, 0.8333, 0.1141], ["Si", 0.1667, 1.0, 0.1141], ["Si", 0.3333, 0.3333, 0.1141], ["Si", 0.5, 0.6667, 0.1141], ["Si", 0.5, 0.1667, 0.1141], ["Si", 0.6667, 0.5, 0.1141], ["Si", 0.8333, 0.8333, 0.1141], ["Si", 0.6667, 1.0, 0.1141], ["Si", 0.8333, 0.3333, 0.1141], ["Si", 0.0, 0.6667, 0.1141], ["Si", 0.0, 0.1667, 0.1141], ["C", 0.1667, 0.6667, 0.1284], ["C", 0.3333, 0.0, 0.1284], ["C", 0.1667, 0.1667, 0.1284], ["C", 0.3333, 0.5, 0.1284], ["C", 0.5, 0.8333, 0.1284], ["C", 0.5, 0.3333, 0.1284], ["C", 0.6667, 0.6667, 0.1284], ["C", 0.8333, 0.0, 0.1284], ["C", 0.6667, 0.1667, 0.1284], ["C", 0.8333, 0.5, 0.1284], ["C", 0.0, 0.8333, 0.1284], ["C", 0.0, 0.3333, 0.1284], ["Si", 0.1667, 0.6667, 0.1712], ["Si", 0.3333, 0.0, 0.1712], ["Si", 0.1667, 0.1667, 0.1712], ["Si", 0.3333, 0.5, 0.1712], ["Si", 0.5, 0.8333, 0.1712], ["Si", 0.5, 0.3333, 0.1712], ["Si", 0.6667, 0.6667, 0.1712], ["Si", 0.8333, 0.0, 0.1712], ["Si", 0.6667, 0.1667, 0.1712], ["Si", 0.8333, 0.5, 0.1712], ["Si", 0.0, 0.8333, 0.1712], ["Si", 0.0, 0.3333, 0.1712], ["C", 1.0, 0.5, 0.1853], ["C", 0.1667, 0.8333, 0.1853], ["C", 0.0, 0.0, 0.1853], ["C", 0.1667, 0.3333, 0.1853], ["C", 0.3333, 0.6667, 0.1853], ["C", 0.3333, 0.1667, 0.1853], ["C", 0.5, 0.5, 0.1853], ["C", 0.6667, 0.8333, 0.1853], ["C", 0.5, 1.0, 0.1853], ["C", 0.6667, 0.3333, 0.1853], ["C", 0.8333, 0.6667, 0.1853], ["C", 0.8333, 0.1667, 0.1853], ["Si", 1.0, 0.5, 0.2283], ["Si", 0.1667, 0.8333, 0.2283], ["Si", 0.0, 0.0, 0.2283], ["Si", 0.1667, 0.3333, 0.2283], ["Si", 0.3333, 0.6667, 0.2283], ["Si", 0.3333, 0.1667, 0.2283], ["Si", 0.5, 0.5, 0.2283], ["Si", 0.6667, 0.8333, 0.2283], ["Si", 0.5, 1.0, 0.2283], ["Si", 0.6667, 0.3333, 0.2283], ["Si", 0.8333, 0.6667, 0.2283], ["Si", 0.8333, 0.1667, 0.2283], ["C", 0.1667, 0.6667, 0.2426], ["C", 0.3333, 0.0, 0.2426], ["C", 0.1667, 0.1667, 0.2426], ["C", 0.3333, 0.5, 0.2426], ["C", 0.5, 0.8333, 0.2426], ["C", 0.5, 0.3333, 0.2426], ["C", 0.6667, 0.6667, 0.2426], ["C", 0.8333, 0.0, 0.2426], ["C", 0.6667, 0.1667, 0.2426], ["C", 0.8333, 0.5, 0.2426], ["C", 0.0, 0.8333, 0.2426], ["C", 0.0, 0.3333, 0.2426], ["H", 0.1667, 0.6667, 0.2668], ["H", 0.3333, 0.0, 0.2668], ["H", 0.1667, 0.1667, 0.2668], ["H", 0.3333, 0.5, 0.2668], ["H", 0.5, 0.8333, 0.2668], ["H", 0.5, 0.3333, 0.2668], ["H", 0.6667, 0.6667, 0.2668], ["H", 0.8333, 0.0, 0.2668], ["H", 0.6667, 0.1667, 0.2668], ["H", 0.8333, 0.5, 0.2668], ["H", 0.0, 0.8333, 0.2668], ["H", 0.0, 0.3333, 0.2668], ["Zr", 0.8198, 0.4687, 0.6891], ["O", 0.2936, 0.8466, 0.8405], ["O", 0.4898, 0.9997, 0.9637], ["N", 0.2506, 0.5702, 0.7726], ["N", 0.4692, 0.6917, 0.8454], ["N", 0.316, 0.1803, 0.9604], ["N", 0.837, 0.663, 0.6609], ["Zr", 0.6008, 0.8609, 0.8149], ["Zr", 0.5352, 0.1487, 0.6905], ["Zr", 0.0729, 0.5112, 0.8008], ["Zr", 0.7918, 0.1309, 0.8807], ["N", 0.4176, 0.1493, 0.8286], ["O", 0.4967, 0.9784, 0.7163], ["N", 0.5826, 0.4765, 0.8265], ["N", 0.1701, 0.3334, 0.6624], ["N", 0.1145, 0.5231, 0.8487], ["O", 0.1292, 0.907, 0.7253], ["O", 0.8529, 0.4289, 0.8173], ["O", 0.6299, 0.7205, 0.7844], ["Zr", 0.2058, 0.3817, 0.7536], ["O", 0.1739, 0.3532, 0.9613], ["O", 0.917, 0.8613, 0.7751], ["O", 0.0014, 0.9933, 0.6608], ["N", 0.0186, 0.3497, 0.7178], ["Hf", 0.7499, 0.6529, 0.808], ["O", 0.3289, 0.6634, 0.6572], ["O", 0.3027, 0.007, 0.9056], ["Hf", 0.1606, 0.5067, 0.933], ["O", 0.641, 0.8147, 0.6584], ["N", 0.159, 0.8457, 0.9599], ["O", 0.6274, 0.6518, 0.8987], ["O", 0.2801, 0.7066, 0.7126], ["O", 0.8008, 0.8639, 0.8293], ["O", 0.0016, 0.4969, 0.6588], ["O", 0.6678, 0.2455, 0.7758], ["O", 0.3217, 0.4783, 0.7117], ["O", 0.7257, 0.3019, 0.8653], ["Zr", 0.6608, 0.3174, 0.9159], ["Zr", 0.9796, 0.1692, 0.6907], ["Hf", 0.6701, 0.6643, 0.6877], ["O", 0.4806, 0.3281, 0.8993], ["O", 0.9666, 0.1873, 0.8454], ["Zr", 0.7458, 0.8659, 0.7501], ["O", 0.5814, 0.756, 0.7166], ["Hf", 0.0226, 0.8328, 0.6852], ["O", 0.8204, 0.0545, 0.7218], ["O", 0.9906, 0.8363, 0.9088], ["O", 0.66, 0.0593, 0.8382], ["N", 0.1703, 0.1389, 0.7885], ["Zr", 0.307, 0.7796, 0.7577], ["Zr", 0.5308, 0.7067, 0.9302], ["O", 0.8219, 0.9702, 0.8896], ["Zr", 0.2536, 0.1054, 0.7476], ["Zr", 0.3498, 0.3437, 0.9325], ["O", 0.9817, 0.3216, 0.9007], ["Hf", 0.6458, 0.2316, 0.8223], ["O", 0.3585, 0.1781, 0.6585], ["O", 0.6651, 0.3366, 0.9614], ["N", 0.7816, 0.0269, 0.7807], ["O", 0.4982, 0.9876, 0.657], ["Zr", 0.5954, 0.3698, 0.7478], ["O", 0.4926, 0.5151, 0.9608], ["N", 0.1047, 0.7198, 0.7838], ["Hf", 0.9066, 0.5048, 0.8617], ["O", 0.0037, 0.512, 0.9621], ["Zr", 0.8286, 0.2082, 0.7532], ["N", 0.3, 0.3289, 0.8499], ["Zr", 0.4934, 0.5287, 0.8649], ["O", 0.1592, 0.6741, 0.909], ["N", 0.0101, 0.3001, 0.7819], ["O", 0.7198, 0.2823, 0.7166], ["O", 0.8397, 0.1625, 0.6585], ["O", 0.1701, 0.8367, 0.6576], ["Hf", 0.2233, 0.9444, 0.8132], ["N", 0.4254, 0.2096, 0.7168], ["O", 0.1787, 0.1822, 0.9051], ["O", 0.6695, 0.319, 0.6571], ["O", 0.4978, 0.4987, 0.6586], ["N", 0.3306, 0.6734, 0.9584], ["Zr", 0.297, 0.1372, 0.8709], ["N", 0.4074, 0.3582, 0.7633], ["Zr", 0.1348, 0.3512, 0.8689], ["Zr", 0.9688, 0.7291, 0.7523], ["O", 0.9894, 0.0088, 0.9646], ["O", 0.4585, 0.8187, 0.904], ["O", 0.6649, 0.1353, 0.9125], ["O", 0.8479, 0.802, 0.7151], ["O", 0.775, 0.5631, 0.7687], ["Zr", 0.4728, 0.8211, 0.6889], ["N", 0.3098, 0.5012, 0.9023], ["N", 0.6504, 0.4903, 0.7086], ["O", 0.9817, 0.6375, 0.7111], ["O", 0.3196, 0.986, 0.7716], ["N", 0.1107, 0.9924, 0.8473], ["Zr", 0.915, 0.8684, 0.8684], ["O", 0.6609, 0.8335, 0.9627], ["N", 0.8374, 0.5066, 0.9051], ["O", 0.8841, 0.6746, 0.8469], ["Hf", 0.3807, 0.3071, 0.8094], ["Zr", 0.3435, 0.876, 0.9336], ["Zr", 0.9625, 0.6635, 0.9341], ["O", 0.828, 0.6659, 0.9644], ["Hf", 0.9705, 0.0912, 0.8055], ["O", 0.1603, 0.1864, 0.7158], ["Zr", 0.3123, 0.7104, 0.8674], ["Hf", 0.3493, 0.3278, 0.6893], ["O", 0.4839, 0.8653, 0.7811], ["Zr", 0.1335, 0.0117, 0.9362], ["Hf", 0.1672, 0.5084, 0.6896]]}, "structure_after_r2scan": {"lattice_angstrom": [[9.228, 5.328, 0.0], [-9.228, 5.328, 0.0], [0.0, 0.0, 44.121]], "sites_fractional": [["Si", 0.0025, 0.4977, 0.6211], ["Si", 0.1702, 0.8325, 0.6205], ["Si", 0.0018, 0.9976, 0.6223], ["Si", 0.1682, 0.3316, 0.6232], ["Si", 0.3337, 0.6638, 0.6202], ["Si", 0.3382, 0.1658, 0.6212], ["Si", 0.5008, 0.4984, 0.621], ["Si", 0.6645, 0.8296, 0.6212], ["Si", 0.5007, 0.996, 0.6196], ["Si", 0.6681, 0.3296, 0.62], ["Si", 0.8363, 0.6644, 0.6219], ["Si", 0.8352, 0.1647, 0.6216], ["C", 0.1676, 0.6648, 0.6067], ["C", 0.3357, 0.9992, 0.6065], ["C", 0.1685, 0.1647, 0.6082], ["C", 0.334, 0.4974, 0.6071], ["C", 0.5001, 0.8302, 0.6062], ["C", 0.5026, 0.3331, 0.6067], ["C", 0.6686, 0.6649, 0.6075], ["C", 0.8341, 0.9968, 0.608], ["C", 0.668, 0.1634, 0.6066], ["C", 0.8354, 0.4978, 0.6072], ["C", 0.0017, 0.8322, 0.6072], ["C", 0.002, 0.3314, 0.6073], ["Si", 0.1665, 0.6661, 0.564], ["Si", 0.3335, 1.0, 0.5639], ["Si", 0.1668, 0.1663, 0.5648], ["Si", 0.333, 0.4991, 0.5643], ["Si", 0.5, 0.8326, 0.5637], ["Si", 0.5003, 0.3335, 0.564], ["Si", 0.667, 0.6663, 0.5644], ["Si", 0.8336, 0.9993, 0.5646], ["Si", 0.6671, 0.1661, 0.5639], ["Si", 0.8338, 0.4998, 0.5642], ["Si", 1.0, 0.8333, 0.5643], ["Si", 0.0006, 0.333, 0.5645], ["C", 0.1667, 0.5, 0.5499], ["C", 0.3333, 0.8333, 0.5499], ["C", 0.1667, 1.0, 0.5499], ["C", 0.3333, 0.3333, 0.5499], ["C", 0.5, 0.6667, 0.5499], ["C", 0.5, 0.1667, 0.5499], ["C", 0.6667, 0.5, 0.5499], ["C", 0.8333, 0.8333, 0.5499], ["C", 0.6667, 1.0, 0.5499], ["C", 0.8333, 0.3333, 0.5499], ["C", 0.0, 0.6667, 0.5499], ["C", 0.0, 0.1667, 0.5499], ["Si", 0.1667, 0.5, 0.507], ["Si", 0.3333, 0.8333, 0.507], ["Si", 0.1667, 1.0, 0.507], ["Si", 0.3333, 0.3333, 0.507], ["Si", 0.5, 0.6667, 0.507], ["Si", 0.5, 0.1667, 0.507], ["Si", 0.6667, 0.5, 0.507], ["Si", 0.8333, 0.8333, 0.507], ["Si", 0.6667, 1.0, 0.507], ["Si", 0.8333, 0.3333, 0.507], ["Si", 0.0, 0.6667, 0.507], ["Si", 0.0, 0.1667, 0.507], ["C", 0.1667, 0.6667, 0.4927], ["C", 0.3333, 0.0, 0.4927], ["C", 0.1667, 0.1667, 0.4927], ["C", 0.3333, 0.5, 0.4927], ["C", 0.5, 0.8333, 0.4927], ["C", 0.5, 0.3333, 0.4927], ["C", 0.6667, 0.6667, 0.4927], ["C", 0.8333, 0.0, 0.4927], ["C", 0.6667, 0.1667, 0.4927], ["C", 0.8333, 0.5, 0.4927], ["C", 0.0, 0.8333, 0.4927], ["C", 0.0, 0.3333, 0.4927], ["Si", 0.1667, 0.6667, 0.4499], ["Si", 0.3333, 0.0, 0.4499], ["Si", 0.1667, 0.1667, 0.4499], ["Si", 0.3333, 0.5, 0.4499], ["Si", 0.5, 0.8333, 0.4499], ["Si", 0.5, 0.3333, 0.4499], ["Si", 0.6667, 0.6667, 0.4499], ["Si", 0.8333, 0.0, 0.4499], ["Si", 0.6667, 0.1667, 0.4499], ["Si", 0.8333, 0.5, 0.4499], ["Si", 0.0, 0.8333, 0.4499], ["Si", 0.0, 0.3333, 0.4499], ["C", 1.0, 0.5, 0.4358], ["C", 0.1667, 0.8333, 0.4358], ["C", 0.0, 0.0, 0.4358], ["C", 0.1667, 0.3333, 0.4358], ["C", 0.3333, 0.6667, 0.4358], ["C", 0.3333, 0.1667, 0.4358], ["C", 0.5, 0.5, 0.4358], ["C", 0.6667, 0.8333, 0.4358], ["C", 0.5, 1.0, 0.4358], ["C", 0.6667, 0.3333, 0.4358], ["C", 0.8333, 0.6667, 0.4358], ["C", 0.8333, 0.1667, 0.4358], ["Si", 1.0, 0.5, 0.3928], ["Si", 0.1667, 0.8333, 0.3928], ["Si", 0.0, 0.0, 0.3928], ["Si", 0.1667, 0.3333, 0.3928], ["Si", 0.3333, 0.6667, 0.3928], ["Si", 0.3333, 0.1667, 0.3928], ["Si", 0.5, 0.5, 0.3928], ["Si", 0.6667, 0.8333, 0.3928], ["Si", 0.5, 1.0, 0.3928], ["Si", 0.6667, 0.3333, 0.3928], ["Si", 0.8333, 0.6667, 0.3928], ["Si", 0.8333, 0.1667, 0.3928], ["C", 0.1667, 0.6667, 0.3785], ["C", 0.3333, 0.0, 0.3785], ["C", 0.1667, 0.1667, 0.3785], ["C", 0.3333, 0.5, 0.3785], ["C", 0.5, 0.8333, 0.3785], ["C", 0.5, 0.3333, 0.3785], ["C", 0.6667, 0.6667, 0.3785], ["C", 0.8333, 0.0, 0.3785], ["C", 0.6667, 0.1667, 0.3785], ["C", 0.8333, 0.5, 0.3785], ["C", 0.0, 0.8333, 0.3785], ["C", 0.0, 0.3333, 0.3785], ["H", 0.1667, 0.6667, 0.3543], ["H", 0.3333, 0.0, 0.3543], ["H", 0.1667, 0.1667, 0.3543], ["H", 0.3333, 0.5, 0.3543], ["H", 0.5, 0.8333, 0.3543], ["H", 0.5, 0.3333, 0.3543], ["H", 0.6667, 0.6667, 0.3543], ["H", 0.8333, 0.0, 0.3543], ["H", 0.6667, 0.1667, 0.3543], ["H", 0.8333, 0.5, 0.3543], ["H", 0.0, 0.8333, 0.3543], ["H", 0.0, 0.3333, 0.3543], ["Si", 0.9989, 0.5052, 0.9998], ["Si", 0.1642, 0.837, 0.999], ["Si", 0.9983, 0.0022, 0.0009], ["Si", 0.169, 0.3354, 0.9992], ["Si", 0.3319, 0.6689, 0.9976], ["Si", 0.3306, 0.169, 0.9988], ["Si", 0.4991, 0.5037, 0.9994], ["Si", 0.6623, 0.8333, 0.9997], ["Si", 0.4955, 0.9989, 0.0004], ["Si", 0.6655, 0.3373, 0.9982], ["Si", 0.8312, 0.6689, 0.0007], ["Si", 0.831, 0.1676, 0.0072], ["C", 0.1659, 0.6693, 0.0136], ["C", 0.3316, 0.0029, 0.0142], ["C", 0.1647, 0.1693, 0.0145], ["C", 0.3323, 0.5023, 0.0137], ["C", 0.4977, 0.8339, 0.0142], ["C", 0.4995, 0.3362, 0.0131], ["C", 0.6646, 0.6684, 0.0142], ["C", 0.83, 0.0003, 0.0144], ["C", 0.6643, 0.1689, 0.0135], ["C", 0.8317, 0.5006, 0.014], ["C", 0.998, 0.8356, 0.0147], ["C", 0.0002, 0.336, 0.013], ["Si", 0.1669, 0.6678, 0.0564], ["Si", 0.3322, 1.0, 0.0566], ["Si", 0.1673, 0.1674, 0.0569], ["Si", 0.3336, 0.5005, 0.0565], ["Si", 0.4985, 0.8322, 0.0567], ["Si", 0.4999, 0.3342, 0.0563], ["Si", 0.6656, 0.6664, 0.0569], ["Si", 0.8324, 0.9992, 0.0578], ["Si", 0.6656, 0.1669, 0.0575], ["Si", 0.833, 0.5004, 0.0567], ["Si", 0.0004, 0.8337, 0.057], ["Si", 0.0008, 0.3342, 0.0575], ["C", 0.1667, 0.5, 0.0712], ["C", 0.3333, 0.8333, 0.0712], ["C", 0.1667, 1.0, 0.0712], ["C", 0.3333, 0.3333, 0.0712], ["C", 0.5, 0.6667, 0.0712], ["C", 0.5, 0.1667, 0.0712], ["C", 0.6667, 0.5, 0.0712], ["C", 0.8333, 0.8333, 0.0712], ["C", 0.6667, 1.0, 0.0712], ["C", 0.8333, 0.3333, 0.0712], ["C", 0.0, 0.6667, 0.0712], ["C", 0.0, 0.1667, 0.0712], ["Si", 0.1667, 0.5, 0.1141], ["Si", 0.3333, 0.8333, 0.1141], ["Si", 0.1667, 1.0, 0.1141], ["Si", 0.3333, 0.3333, 0.1141], ["Si", 0.5, 0.6667, 0.1141], ["Si", 0.5, 0.1667, 0.1141], ["Si", 0.6667, 0.5, 0.1141], ["Si", 0.8333, 0.8333, 0.1141], ["Si", 0.6667, 1.0, 0.1141], ["Si", 0.8333, 0.3333, 0.1141], ["Si", 0.0, 0.6667, 0.1141], ["Si", 0.0, 0.1667, 0.1141], ["C", 0.1667, 0.6667, 0.1284], ["C", 0.3333, 0.0, 0.1284], ["C", 0.1667, 0.1667, 0.1284], ["C", 0.3333, 0.5, 0.1284], ["C", 0.5, 0.8333, 0.1284], ["C", 0.5, 0.3333, 0.1284], ["C", 0.6667, 0.6667, 0.1284], ["C", 0.8333, 0.0, 0.1284], ["C", 0.6667, 0.1667, 0.1284], ["C", 0.8333, 0.5, 0.1284], ["C", 0.0, 0.8333, 0.1284], ["C", 0.0, 0.3333, 0.1284], ["Si", 0.1667, 0.6667, 0.1712], ["Si", 0.3333, 0.0, 0.1712], ["Si", 0.1667, 0.1667, 0.1712], ["Si", 0.3333, 0.5, 0.1712], ["Si", 0.5, 0.8333, 0.1712], ["Si", 0.5, 0.3333, 0.1712], ["Si", 0.6667, 0.6667, 0.1712], ["Si", 0.8333, 0.0, 0.1712], ["Si", 0.6667, 0.1667, 0.1712], ["Si", 0.8333, 0.5, 0.1712], ["Si", 0.0, 0.8333, 0.1712], ["Si", 0.0, 0.3333, 0.1712], ["C", 1.0, 0.5, 0.1853], ["C", 0.1667, 0.8333, 0.1853], ["C", 0.0, 0.0, 0.1853], ["C", 0.1667, 0.3333, 0.1853], ["C", 0.3333, 0.6667, 0.1853], ["C", 0.3333, 0.1667, 0.1853], ["C", 0.5, 0.5, 0.1853], ["C", 0.6667, 0.8333, 0.1853], ["C", 0.5, 1.0, 0.1853], ["C", 0.6667, 0.3333, 0.1853], ["C", 0.8333, 0.6667, 0.1853], ["C", 0.8333, 0.1667, 0.1853], ["Si", 1.0, 0.5, 0.2283], ["Si", 0.1667, 0.8333, 0.2283], ["Si", 0.0, 0.0, 0.2283], ["Si", 0.1667, 0.3333, 0.2283], ["Si", 0.3333, 0.6667, 0.2283], ["Si", 0.3333, 0.1667, 0.2283], ["Si", 0.5, 0.5, 0.2283], ["Si", 0.6667, 0.8333, 0.2283], ["Si", 0.5, 1.0, 0.2283], ["Si", 0.6667, 0.3333, 0.2283], ["Si", 0.8333, 0.6667, 0.2283], ["Si", 0.8333, 0.1667, 0.2283], ["C", 0.1667, 0.6667, 0.2426], ["C", 0.3333, 0.0, 0.2426], ["C", 0.1667, 0.1667, 0.2426], ["C", 0.3333, 0.5, 0.2426], ["C", 0.5, 0.8333, 0.2426], ["C", 0.5, 0.3333, 0.2426], ["C", 0.6667, 0.6667, 0.2426], ["C", 0.8333, 0.0, 0.2426], ["C", 0.6667, 0.1667, 0.2426], ["C", 0.8333, 0.5, 0.2426], ["C", 0.0, 0.8333, 0.2426], ["C", 0.0, 0.3333, 0.2426], ["H", 0.1667, 0.6667, 0.2668], ["H", 0.3333, 0.0, 0.2668], ["H", 0.1667, 0.1667, 0.2668], ["H", 0.3333, 0.5, 0.2668], ["H", 0.5, 0.8333, 0.2668], ["H", 0.5, 0.3333, 0.2668], ["H", 0.6667, 0.6667, 0.2668], ["H", 0.8333, 0.0, 0.2668], ["H", 0.6667, 0.1667, 0.2668], ["H", 0.8333, 0.5, 0.2668], ["H", 0.0, 0.8333, 0.2668], ["H", 0.0, 0.3333, 0.2668], ["Zr", 0.8275, 0.4706, 0.6888], ["O", 0.306, 0.8455, 0.8437], ["O", 0.4902, 0.9964, 0.9638], ["N", 0.2548, 0.5625, 0.7738], ["N", 0.4755, 0.6853, 0.8463], ["N", 0.3158, 0.175, 0.9604], ["N", 0.8417, 0.663, 0.6612], ["Zr", 0.6047, 0.8554, 0.8154], ["Zr", 0.5382, 0.1497, 0.6899], ["Zr", 0.0755, 0.5053, 0.8013], ["Zr", 0.7979, 0.1241, 0.8813], ["N", 0.4248, 0.1477, 0.828], ["O", 0.5108, 0.9834, 0.7161], ["N", 0.5881, 0.4761, 0.8267], ["N", 0.1718, 0.3338, 0.6624], ["N", 0.1178, 0.516, 0.8495], ["O", 0.1363, 0.9075, 0.725], ["O", 0.8558, 0.4232, 0.8183], ["O", 0.6349, 0.7207, 0.7842], ["Zr", 0.2032, 0.3703, 0.7542], ["O", 0.175, 0.3487, 0.9616], ["O", 0.9293, 0.8702, 0.7747], ["O", 0.0035, 0.9934, 0.6606], ["N", 0.0211, 0.3476, 0.7177], ["Hf", 0.7546, 0.6518, 0.8078], ["O", 0.3314, 0.6639, 0.6575], ["O", 0.3088, 0.0032, 0.9061], ["Hf", 0.1566, 0.4952, 0.9327], ["O", 0.6438, 0.8146, 0.6585], ["N", 0.1601, 0.8425, 0.9599], ["O", 0.6297, 0.642, 0.9006], ["O", 0.2896, 0.7072, 0.7133], ["O", 0.8055, 0.8586, 0.829], ["O", 0.0065, 0.498, 0.6588], ["O", 0.6716, 0.2446, 0.776], ["O", 0.3239, 0.4741, 0.7121], ["O", 0.7287, 0.2958, 0.8661], ["Zr", 0.6666, 0.311, 0.9161], ["Zr", 0.9814, 0.1675, 0.6901], ["Hf", 0.6743, 0.663, 0.6875], ["O", 0.486, 0.3225, 0.8998], ["O", 0.9717, 0.1826, 0.8456], ["Zr", 0.7526, 0.865, 0.7493], ["O", 0.5863, 0.7548, 0.7168], ["Hf", 0.0276, 0.8348, 0.6851], ["O", 0.8232, 0.051, 0.7212], ["O", 0.9969, 0.8323, 0.908], ["O", 0.6666, 0.0537, 0.8393], ["N", 0.1733, 0.1711, 0.7847], ["Zr", 0.3092, 0.7699, 0.7587], ["Zr", 0.5315, 0.7001, 0.931], ["O", 0.8311, 0.9653, 0.8894], ["Zr", 0.2595, 0.1085, 0.7472], ["Zr", 0.3543, 0.3398, 0.9326], ["O", 0.994, 0.3154, 0.9023], ["Hf", 0.6518, 0.2239, 0.8226], ["O", 0.3588, 0.1766, 0.6582], ["O", 0.6649, 0.3339, 0.9616], ["N", 0.7776, 0.0231, 0.7802], ["O", 0.4992, 0.9872, 0.657], ["Zr", 0.605, 0.3721, 0.7475], ["O", 0.4935, 0.5096, 0.9614], ["N", 0.1115, 0.7159, 0.7848], ["Hf", 0.9099, 0.5004, 0.8617], ["O", 0.0044, 0.5075, 0.9623], ["Zr", 0.8246, 0.2042, 0.7517], ["N", 0.309, 0.3255, 0.8506], ["Zr", 0.502, 0.5235, 0.8657], ["O", 0.1629, 0.6681, 0.9097], ["N", 0.0025, 0.2977, 0.7815], ["O", 0.7249, 0.2828, 0.7163], ["O", 0.8408, 0.1626, 0.6585], ["O", 0.1731, 0.8373, 0.6574], ["Hf", 0.234, 0.9295, 0.8144], ["N", 0.4287, 0.2105, 0.7164], ["O", 0.1855, 0.1778, 0.9045], ["O", 0.6718, 0.3203, 0.6573], ["O", 0.5003, 0.4978, 0.6588], ["N", 0.3308, 0.669, 0.9585], ["Zr", 0.3074, 0.1327, 0.8706], ["N", 0.4191, 0.356, 0.763], ["Zr", 0.1405, 0.3427, 0.869], ["Zr", 0.9794, 0.7345, 0.7522], ["O", 0.9922, 0.0054, 0.9644], ["O", 0.4643, 0.8154, 0.9048], ["O", 0.682, 0.1345, 0.9146], ["O", 0.854, 0.8015, 0.715], ["O", 0.7862, 0.5667, 0.769], ["Zr", 0.4799, 0.8233, 0.6889], ["N", 0.3157, 0.4977, 0.9031], ["N", 0.6608, 0.4935, 0.7087], ["O", 0.9883, 0.6377, 0.7116], ["O", 0.3152, 0.9846, 0.7722], ["N", 0.1233, 0.99, 0.8458], ["Zr", 0.9258, 0.8678, 0.867], ["O", 0.6612, 0.8305, 0.963], ["N", 0.8444, 0.4991, 0.9056], ["O", 0.8894, 0.6714, 0.8469], ["Hf", 0.3888, 0.308, 0.8094], ["Zr", 0.3449, 0.8689, 0.9341], ["Zr", 0.9655, 0.6606, 0.9339], ["O", 0.8312, 0.6635, 0.9642], ["Hf", 0.972, 0.0971, 0.8035], ["O", 0.1614, 0.1822, 0.715], ["Zr", 0.318, 0.7002, 0.8688], ["Hf", 0.3494, 0.3257, 0.6887], ["O", 0.4731, 0.864, 0.7858], ["Zr", 0.1354, 0.0084, 0.9358], ["Hf", 0.1727, 0.5087, 0.6901]]}, "definitions": "The barrier for holes is the channel's valence edge less the insulator's, and that for electrons is the insulator's conduction edge less the channel's. By our own rule, the glass's valence edge passes over one filled level for every 20 anions, which in oxides usually puts it 0.2 to 0.7 eV under the highest, and with nitrogen can put it further. Its conduction edge passes over up to as many empty levels that are spread over fewer than ten atoms.", "run_times": ["r²SCAN and HSE06 on the channel's crystal (8 atoms): 8 s on 16 vCPUs (Intel Xeon).", "melt, quench and vibrations of the glass with PET-MAD, 6 runs (101 atoms): 1,932 to 2,300 s each on 4 vCPUs (AMD EPYC).", "r²SCAN relaxation of the glass in the DFT code, 6 runs (101 atoms): 90 to 422 s each on 16 vCPUs (AMD EPYC, Intel Xeon).", "levels of the glass in the DFT code, once with HSE06 and twice with dielectric-dependent PBE0, 6 runs (101 atoms): 323 to 860 s each on 16 vCPUs (AMD EPYC, Intel Xeon).", "melt and quench of the insulator on the channel with PET-MAD, 10 runs (277 atoms): 632 to 1,728 s each on 16 vCPUs (AMD EPYC, Intel Xeon).", "r²SCAN relaxation of the stack in the DFT code, 10 runs (373 atoms): 204 to 708 s each on 16 vCPUs (AMD EPYC, Intel Xeon)."]}